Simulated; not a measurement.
{"formula": "Cu2In2TeS3", "space_group": "C2", "property": "spin–orbit splittings at the band edges", "method": {"name": "r²SCAN with spin–orbit coupling", "program": "dft", "known_error": "In our tests on 11 semiconductors with no atom heavier than tellurium, r²SCAN's split-off energies were typically 5% under the measured ones (in Carrier and Wei, arXiv:cond-mat/0403409), while its gaps are usually too narrow, and its spin splittings have had only one test against measurement (Sakano et al., arXiv:1205.3005)."}, "notes": ["The bands, and so the gap, were made self-consistent with spin–orbit coupling, with no atom moved.", "Coordinates of k are in the reciprocal axes of the conventional cell.", "The remaining notes are on the crystal's structure and ground state.", "The ground state's two gaps alone don't show whether spin–orbit coupling has inverted the bands.", "r²SCAN puts Cu's and Ag's filled d levels too high, so such a compound's gap is typically 0.6 to 1.1 eV too narrow, and can close."], "caution": "Some of these results are doubtful; see the notes after them.", "structure": {"cell": {"a": 12.771, "b": 5.715, "c": 5.68, "beta": 116.22}, "sites": [["Cu", "4c", 0.1384, 0, 0.4157], ["In", "4c", 0.1297, 0.46, 0.8648], ["Te", "2a", 0, 0.7702, 0], ["S", "2b", 0, 0.1978, 0.5], ["S", "4c", 0.2499, 0.7286, 0.7256]], "relaxed_in": "r²SCAN", "starting_structure": "a calculated one from the Open Quantum Materials Database"}, "values": {"r²SCAN_gap_without_the_coupling_eV": 0.33, "r²SCAN_gap_with_the_coupling_eV": 0.32, "valence_top_at": "near k = (0, 0, 0.01)", "conduction_bottom_at": "near k = (0, 0, 0.01)", "valence_split_off_energy_eV": 0.079, "valence_spin_splitting_meV": 2, "valence_spin_splitting_coefficient_α_eV_Å": 0.2, "conduction_spin_splitting_meV": 13, "conduction_spin_splitting_coefficient_α_eV_Å": 0.84}, "ground_state": {"method": "r²SCAN", "program": "dft", "energy_above_hull_meV_per_atom": 29, "magnetic_order": "none"}, "notes_on_the_results": {"notes": ["r²SCAN's gap with the coupling, 0.32 eV, is well under HSE06's with spin–orbit coupling, 0.99, which can make the spin splittings many times too large.", "Without the coupling, the valence edge at Γ has three levels within 57 meV. With it, the second pair of levels there lies 42 meV lower than the first, and the third 110 meV lower. That fits one threefold level which the crystal field has split, with a split-off energy of 79 meV, though the levels' orbitals weren't examined.", "Without the coupling, the conduction edge isn't a threefold level that lies clear of the other bands, so it gets no split-off energy.", "Spins at the valence edge: the band's two branches lie 1.8 meV apart. The edge lies 0.006 Å⁻¹ from Γ, where time reversal makes them meet, and under 1 meV higher than the band there. Near Γ they part by 2αk, with a linear coefficient α of 0.20 eV Å roughly along [3 0 −2], 0.14 roughly along [1 0 3], and next to nothing at right angles to both. The spins point towards the point or away from it, in a radial pattern. Their component along any one axis makes up at most 66% of their squared length, with each direction of k weighted by its splitting squared. By the same measure, Rashba's pattern makes up 5%.", "Spins at the conduction edge: the band's two branches lie 13 meV apart. The edge lies 0.008 Å⁻¹ from Γ, where time reversal makes them meet, and 3.4 meV lower than the band there. Near Γ they part by 2αk, with a linear coefficient α of 0.84 eV Å roughly along [1 0 3], 0.69 roughly along [1 0 −1], and next to nothing at right angles to both. The spins circle round the point at right angles to k, in Rashba's pattern. Their component along any one axis makes up at most 59% of their squared length, with each direction of k weighted by its splitting squared. By the same measure, Rashba's pattern makes up 98%."]}, "run_times": {"this_property": ["r²SCAN+SOC single point with band energies (8 atoms, 75 k-points, with a search for the band edges over many further k-points): 1.8 min on 16 vCPUs (Intel Xeon)."]}}